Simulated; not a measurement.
{"series": "HfO2 with n Ce on cation sites, in a cell of 32 formula units, with the dopants in quasi-random arrangement 3, stress-free", "what_changes": "the number n", "about": "These values are gathered from the members' own records, and the series may have further members that aren't given here. A pair of members is compared in the methods that have both. The methods disagree on it if two put it in opposite orders, each by more than any stated margin, and it's otherwise too close to tell if one is within that margin. Signs are counted likewise. A percentage is null where the mean size is within the margin. Agreement between methods doesn't show that they're right.", "quantities": [{"quantity": "the monoclinic (P2₁/c) phase's energy over the polar phase's, in meV per formula unit", "methods_and_checks": ["DFT, from structures that the learned potential PET-MAD proposed. Each semilocal functional has its own relaxations, and any other method is a single point on those of r²SCAN+rVV10. The nearest checks against measurements follow, for r²SCAN+rVV10. The tetragonal phase's energy over the monoclinic's at 0 K, against the heats of that change in hot HfO2 and ZrO2: 28% too high on 2 values (mark 30%); the change is 98% off. This missed our marks. Whether the dopants with which one lab found a high remanent polarisation (Y, La, Sr, Ba, Nd, Sm and Er) favour polar over monoclinic HfO2, at 6.25%, more than those with a low one (Al, Ga, In, Mg, Co and Ni): 42 of 42 pairs go the right way. This met our marks. The order within either group wasn't tested. Which way HfO2's phases move with more Y, Sr, Ba, Mg or Ce, against experiment: 5 of 6 go the right way. This met our marks. The wrong one is Mg's."], "members": [{"member": "n = 0 (Hf32O64)", "r²SCAN+rVV10": -44.2, "r²SCAN": -61.7, "PBEsol": -60.8, "LDA": -49.6, "HSE06": -69.3, "RPA@r²SCAN": -45.1}, {"member": "n = 2 (Hf30Ce2O64)", "r²SCAN+rVV10": -28.0, "r²SCAN": -45.8, "PBEsol": -45.6, "LDA": -33.1, "HSE06": -56.1}, {"member": "n = 4 (Hf28Ce4O64)", "r²SCAN": -33.5, "PBEsol": -34.0, "HSE06": -45.2}]}, {"quantity": "the tetragonal (P4₂/nmc) phase's energy over the polar phase's, in meV per formula unit", "methods_and_checks": ["DFT, from structures that the learned potential PET-MAD proposed. Each semilocal functional has its own relaxations, and any other method is a single point on those of r²SCAN+rVV10. The nearest checks against measurements follow, for r²SCAN+rVV10. The tetragonal phase's energy over the monoclinic's at 0 K, against the heats of that change in hot HfO2 and ZrO2: 28% too high on 2 values (mark 30%); the change is 98% off. This missed our marks. Whether the dopants with which one lab found a high remanent polarisation (Y, La, Sr, Ba, Nd, Sm and Er) favour polar over monoclinic HfO2, at 6.25%, more than those with a low one (Al, Ga, In, Mg, Co and Ni): 42 of 42 pairs go the right way. This met our marks. The order within either group wasn't tested. Which way HfO2's phases move with more Y, Sr, Ba, Mg or Ce, against experiment: 5 of 6 go the right way. This met our marks. The wrong one is Mg's."], "members": [{"member": "n = 0 (Hf32O64)", "r²SCAN+rVV10": 81.3, "r²SCAN": 82.7, "PBEsol": 75.3, "LDA": 68.3, "HSE06": 77.2, "RPA@r²SCAN": 74.4}, {"member": "n = 2 (Hf30Ce2O64)", "r²SCAN+rVV10": 66.7, "r²SCAN": 69.2, "PBEsol": 59.8, "LDA": 50.4, "HSE06": 63.8}, {"member": "n = 4 (Hf28Ce4O64)", "note": "Its own record lists a doubt. The cell that is listed as tetragonal is so only on average. It has distorted with the cell's own period, and only 39% of the Hf and Zr that could have eight bonds keep them. An undistorted tetragonal phase would lie higher.", "r²SCAN+rVV10": 41.9, "r²SCAN": 44.5, "PBEsol": 36.6, "HSE06": 47.2}]}, {"quantity": "the polar phase's gap, in eV", "methods_and_checks": ["DFT, from structures that the learned potential PET-MAD proposed. Each semilocal functional has its own relaxations, and any other method is a single point on those of r²SCAN+rVV10. The gap counts a defect's level. The nearest checks against measurements follow. The HSE06 gap, against a film of Hf0.5Zr0.5O2: 6% too high on 1 value (mark 10%). This met our marks."], "members": [{"member": "n = 0 (Hf32O64)", "r²SCAN+rVV10": 4.98, "r²SCAN": 4.98, "PBEsol": 4.38, "LDA": 4.37, "HSE06": 6.14, "G₀W₀@r²SCAN": 6.47}, {"member": "n = 2 (Hf30Ce2O64)", "r²SCAN+rVV10": 2.39, "r²SCAN": 2.34, "PBEsol": 2.1, "LDA": 2.17, "HSE06": 4.02}, {"member": "n = 4 (Hf28Ce4O64)", "r²SCAN+rVV10": 2.32, "r²SCAN": 2.28, "PBEsol": 2.04, "LDA": 2.1, "HSE06": 3.93}], "agreement": {"margin": 0.03, "all methods": {"on_each_member's_sign": {"agree": 3, "disagree": 0}, "on_each_pair's_order": {"agree": 3, "disagree": 0}}, "r²SCAN against r²SCAN+rVV10": {"on_each_member's_sign": {"agree": 3, "disagree": 0}, "on_each_pair's_order": {"agree": 3, "disagree": 0}, "mean_difference": -0.03, "mean_absolute_difference_as_percent_of_the_mean_size": 0.9, "mean_absolute_difference_in_changes_between_members_as_percent_of_their_mean_size": 1.9}, "PBEsol against r²SCAN+rVV10": {"on_each_member's_sign": {"agree": 3, "disagree": 0}, "on_each_pair's_order": {"agree": 3, "disagree": 0}, "mean_difference": -0.39, "mean_absolute_difference_as_percent_of_the_mean_size": 12.1, "mean_absolute_difference_in_changes_between_members_as_percent_of_their_mean_size": 12.0}, "LDA against r²SCAN+rVV10": {"on_each_member's_sign": {"agree": 3, "disagree": 0}, "on_each_pair's_order": {"agree": 3, "disagree": 0}, "mean_difference": -0.35, "mean_absolute_difference_as_percent_of_the_mean_size": 10.8, "mean_absolute_difference_in_changes_between_members_as_percent_of_their_mean_size": 14.7}, "HSE06 against r²SCAN+rVV10": {"on_each_member's_sign": {"agree": 3, "disagree": 0}, "on_each_pair's_order": {"agree": 3, "disagree": 0}, "mean_difference": 1.47, "mean_absolute_difference_as_percent_of_the_mean_size": 45.4, "mean_absolute_difference_in_changes_between_members_as_percent_of_their_mean_size": 17.7}}}, {"quantity": "the barrier to uniform reversal by the tetragonal structure, in meV per formula unit", "methods_and_checks": ["DFT, from structures that the learned potential PET-MAD proposed. Each semilocal functional has its own relaxations, and any other method is a single point on those of r²SCAN+rVV10. A barrier is its top over the starting state, so it leaves out the larger climb from any lower structure on the way. Barriers have no measured values. The nearest checks against measurements follow, for r²SCAN+rVV10. The steepest slope of a uniform reversal's energy against its polarisation, on the route where it's least, against the coercive fields along c of (111) HfO2 films with Ce, Y or Zr: 7.7 times as large on 5 values (mark 50%). This missed our marks. Films switch by nuclei and moving walls."], "members": [{"member": "n = 0 (Hf32O64)", "r²SCAN+rVV10": 85.6, "r²SCAN": 84.6, "PBEsol": 79.8, "LDA": 78.9, "HSE06": 80.2, "RPA@r²SCAN": 83.9}, {"member": "n = 2 (Hf30Ce2O64)", "r²SCAN": 71.1, "PBEsol": 64.8, "LDA": 62.1, "HSE06": 66.6}, {"member": "n = 4 (Hf28Ce4O64)", "r²SCAN+rVV10": 57.3, "r²SCAN": 58.0, "PBEsol": 50.5, "LDA": 46.1, "HSE06": 53.7}]}, {"quantity": "the barrier to uniform reversal across the cation planes, in meV per formula unit", "methods_and_checks": ["DFT, from structures that the learned potential PET-MAD proposed. Each semilocal functional has its own relaxations, and any other method is a single point on those of r²SCAN+rVV10. A barrier is its top over the starting state, so it leaves out the larger climb from any lower structure on the way. Barriers have no measured values. The nearest checks against measurements follow, for r²SCAN+rVV10. The steepest slope of a uniform reversal's energy against its polarisation, on the route where it's least, against the coercive fields along c of (111) HfO2 films with Ce, Y or Zr: 7.7 times as large on 5 values (mark 50%). This missed our marks. Films switch by nuclei and moving walls."], "members": [{"member": "n = 0 (Hf32O64)", "r²SCAN+rVV10": 167.7, "r²SCAN": 182.0, "PBEsol": 170.5, "LDA": 166.2, "HSE06": 200.1, "RPA@r²SCAN": 180.2}, {"member": "n = 2 (Hf30Ce2O64)", "r²SCAN+rVV10": 163.7, "r²SCAN": 177.1, "PBEsol": 166.7, "LDA": 163.6, "HSE06": 194.7}, {"member": "n = 4 (Hf28Ce4O64)", "r²SCAN+rVV10": 157.2, "r²SCAN": 169.8, "PBEsol": 159.3, "LDA": 156.8, "HSE06": 187.7}], "agreement": {"margin": 2.0, "all methods": {"on_each_member's_sign": {"agree": 3, "disagree": 0}, "on_each_pair's_order": {"agree": 3, "disagree": 0}}, "r²SCAN against r²SCAN+rVV10": {"on_each_member's_sign": {"agree": 3, "disagree": 0}, "on_each_pair's_order": {"agree": 3, "disagree": 0}, "mean_difference": 13.4, "mean_absolute_difference_as_percent_of_the_mean_size": 8.2, "mean_absolute_difference_in_changes_between_members_as_percent_of_their_mean_size": 16.2}, "PBEsol against r²SCAN+rVV10": {"on_each_member's_sign": {"agree": 3, "disagree": 0}, "on_each_pair's_order": {"agree": 3, "disagree": 0}, "mean_difference": 2.63, "mean_absolute_difference_as_percent_of_the_mean_size": 1.6, "mean_absolute_difference_in_changes_between_members_as_percent_of_their_mean_size": 8.6}, "LDA against r²SCAN+rVV10": {"on_each_member's_sign": {"agree": 3, "disagree": 0}, "on_each_pair's_order": {"agree": 3, "disagree": 0}, "mean_difference": -0.667, "mean_absolute_difference_as_percent_of_the_mean_size": 0.4, "mean_absolute_difference_in_changes_between_members_as_percent_of_their_mean_size": 13.3}, "HSE06 against r²SCAN+rVV10": {"on_each_member's_sign": {"agree": 3, "disagree": 0}, "on_each_pair's_order": {"agree": 3, "disagree": 0}, "mean_difference": 31.3, "mean_absolute_difference_as_percent_of_the_mean_size": 19.2, "mean_absolute_difference_in_changes_between_members_as_percent_of_their_mean_size": 18.1}}}, {"quantity": "the barrier on the lowest free path found, in meV per formula unit", "methods_and_checks": ["DFT, from structures that the learned potential PET-MAD proposed. Each semilocal functional has its own relaxations, and any other method is a single point on those of r²SCAN+rVV10. A barrier is its top over the starting state, so it leaves out the larger climb from any lower structure on the way. On a free path the rows of atoms needn't reverse in step, so its barrier depends on the cell's size. The main method is r²SCAN+rVV10. The other methods have only the saddle that is highest in the main one. Barriers have no measured values. The nearest checks against measurements follow, for r²SCAN+rVV10. The steepest slope of a uniform reversal's energy against its polarisation, on the route where it's least, against the coercive fields along c of (111) HfO2 films with Ce, Y or Zr: 7.7 times as large on 5 values (mark 50%). This missed our marks. Films switch by nuclei and moving walls."], "members": [{"member": "n = 0 (Hf32O64)", "r²SCAN+rVV10": 60.9, "r²SCAN": 65.4, "PBEsol": 60.0, "LDA": 59.7}, {"member": "n = 2 (Hf30Ce2O64)", "r²SCAN+rVV10": 52.7, "r²SCAN": 57.8, "PBEsol": 52.7, "LDA": 51.4}, {"member": "n = 4 (Hf28Ce4O64)", "PBEsol": 53.0}]}, {"quantity": "the polarisation that reverses by the tetragonal structure, in μC/cm²", "methods_and_checks": ["DFT, from structures that the learned potential PET-MAD proposed. Each semilocal functional has its own relaxations, and any other method is a single point on those of r²SCAN+rVV10. The nearest checks against measurements follow, for r²SCAN+rVV10. The polarisation by the tetragonal route, against spontaneous ones inferred from Y-doped HfO2 films: 12% off on 3 values (mark 20%). This met our marks. That polarisation, against √3 times the remanent one of (111) HfO2 films with Ce, Y or Zr: 2.1 times as large on 5 values (mark 20%); the changes are 46% off; 2 of 2 go the right way. This missed our marks. A remanent value counts only the part of a film that is polar and switches."], "members": [{"member": "n = 0 (Hf32O64)", "r²SCAN+rVV10": 53.9, "PBEsol": 54.4}, {"member": "n = 2 (Hf30Ce2O64)", "r²SCAN+rVV10": 51.7, "r²SCAN": 49.6, "PBEsol": 51.8, "LDA": 54.1}, {"member": "n = 4 (Hf28Ce4O64)", "r²SCAN+rVV10": 49.2, "r²SCAN": 47.2, "PBEsol": 49.0, "LDA": 51.0}]}, {"quantity": "the polarisation that reverses across the cation planes, in μC/cm²", "methods_and_checks": ["DFT, from structures that the learned potential PET-MAD proposed. Each semilocal functional has its own relaxations, and any other method is a single point on those of r²SCAN+rVV10. The nearest checks against measurements follow, for r²SCAN+rVV10. The polarisation by the tetragonal route, against spontaneous ones inferred from Y-doped HfO2 films: 12% off on 3 values (mark 20%). This met our marks. That polarisation, against √3 times the remanent one of (111) HfO2 films with Ce, Y or Zr: 2.1 times as large on 5 values (mark 20%); the changes are 46% off; 2 of 2 go the right way. This missed our marks. A remanent value counts only the part of a film that is polar and switches."], "members": [{"member": "n = 0 (Hf32O64)", "r²SCAN+rVV10": 68.2, "r²SCAN": 69.3, "PBEsol": 67.7, "LDA": 67.4}, {"member": "n = 2 (Hf30Ce2O64)", "r²SCAN+rVV10": 69.2, "r²SCAN": 70.6, "PBEsol": 69.2, "LDA": 69.0}, {"member": "n = 4 (Hf28Ce4O64)", "r²SCAN+rVV10": 70.9, "r²SCAN": 72.3}]}]}